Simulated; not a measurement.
{"material": "amorphous C₇₀Si₃₀ at 2.154 g/cm³", "nominal_atomic_percent": {"C": 70.0, "Si": 30.0}, "how_its_cells_were_made": "Learned potentials (NEPs) cooled 6 melts of about 100 atoms (starting temperature 3700 to 3900 K) at 32 to 130 K/ps, at the stated density. Of several coolings of each, the amorphous one of lowest energy was annealed by the learned potential PET-MAD. The amorphous ones were 3 from NEP89. VASP, in r²SCAN+rVV10 without spin, then relaxed each glass's atoms at 0 K. Springs hindered gas molecules from forming while it was hot. The density is an input. So fast a quench leaves far more dangling bonds than a real film has, and the composition may really crystallise or unmix.", "cell": "Number 1 of 3. One cell's values scatter about the glass's.", "atoms_in_the_cell": {"C": 70, "Si": 30}, "structure": {"method": "A learned potential's quench, last relaxed in r²SCAN+rVV10 by our DFT code.", "cubic_cell_side_angstrom": 10.907, "positions_angstrom": {"C": [[9.72, 2.93, 5.23], [5.77, 4.34, 10.03], [8.43, 3.1, 8.99], [8.1, 5.28, 0.9], [5.88, 4.2, 3.98], [4.6, 5.98, 2.92], [5.74, 2.24, 0.45], [4.83, 8.1, 10.58], [5.68, 6.87, 3.21], [3.6, 8.42, 0.19], [3.24, 2.73, 0.06], [3.49, 6.37, 8.01], [1.86, 2.49, 0.68], [5.43, 0.04, 4.34], [2.26, 7.77, 5.74], [2.43, 5.88, 1.73], [0.96, 10.37, 4.03], [8.35, 2.82, 1.17], [0.66, 7.89, 8.35], [8.4, 3.3, 4.89], [7.52, 3.93, 0.84], [7.71, 7.62, 4.38], [6.8, 6.51, 3.93], [3.48, 6.62, 2.31], [0.15, 10.57, 9.87], [2.42, 9.15, 10.6], [8.14, 4.68, 4.79], [3.37, 10.76, 6.36], [1.09, 0.3, 10.64], [10.23, 8.25, 0.45], [1.07, 5.86, 2.08], [0.85, 1.53, 0.52], [10.73, 4.08, 5.46], [4.43, 5.66, 8.71], [7.99, 1.47, 0.97], [9.16, 0.64, 4.43], [4.03, 10.12, 7.27], [3.57, 8.09, 5.53], [9.23, 0.66, 0.82], [0.68, 4.41, 2.14], [6.09, 2.84, 4.31], [3.44, 4.21, 10.8], [7.4, 2.33, 4.55], [5.91, 5.83, 8.23], [8.87, 1.94, 9.1], [7.58, 6.58, 0.48], [9.75, 2.9, 1.34], [1.84, 3.66, 1.52], [4.67, 4.63, 3.36], [4.3, 1.9, 0.36], [7.77, 0.95, 4.33], [10.26, 4.18, 1.58], [4.47, 4.74, 9.86], [10.37, 1.67, 1.02], [10.08, 1.6, 4.96], [6.28, 3.54, 0.23], [6.78, 10.81, 4.09], [6.19, 6.74, 7.21], [1.61, 3.4, 7.81], [9.47, 5.31, 1.34], [6.95, 5.14, 4.25], [6.69, 4.86, 8.99], [7.99, 4.41, 8.72], [5.64, 8.2, 2.58], [9.29, 6.69, 6.79], [2.7, 4.68, 0.95], [2.36, 10.49, 10.89], [2.43, 2.56, 7.46], [6.65, 1.16, 0.74], [4.7, 9.21, 7.89]], "Si": [[1.77, 6.74, 7.43], [9.24, 9.68, 1.48], [9.41, 5.68, 8.38], [10.08, 10.1, 3.56], [3.75, 8.41, 2.09], [0.76, 8.83, 5.26], [2.87, 1.53, 6.06], [4.52, 7.54, 7.03], [3.28, 3.39, 3.24], [4.62, 1.76, 4.39], [1.08, 3.68, 4.02], [8.89, 7.36, 10.27], [0.45, 4.7, 7.29], [2.61, 10.25, 3.03], [7.17, 9.11, 3.29], [6.26, 7.82, 0.8], [5.9, 10.39, 0.48], [9.64, 5.67, 5.26], [9.31, 0.31, 9.82], [9.66, 7.59, 3.9], [8.37, 9.74, 6.97], [0.69, 8.78, 9.91], [3.99, 9.84, 4.8], [3.74, 0.23, 1.03], [7.68, 7.54, 6.38], [8.01, 9.29, 9.18], [0.98, 1.29, 4.66], [10.26, 8.34, 7.14], [5.68, 9.27, 9.39], [10.41, 6.89, 1.79]]}}, "density": {"method": "It's an input.", "g_per_cm3": 2.15}, "pressure": {"method": "The static pressure at that density, in r²SCAN+rVV10 by our DFT code.", "known_error": "It was within 1.5 GPa of VASP's in 19 films. It depends on the quench, and isn't a prediction of a deposited film's stress.", "gpa": -2.8}, "thermal_conductivity": {"method": "Calculated by the harmonic theory of Allen and Feldman, in r²SCAN+rVV10 without spin, by our plane-wave PAW DFT code. That relaxed the cell's atoms again at its volume, to 0.003 eV/Å, and found its force constants by perturbation theory, at 500 eV and the k-point (¼, ¼, ¼). They were interpolated to 4×4×4 wavevectors. The long-ranged forces of the Born charges are left out in this cell, where the filled and empty levels at that k-point, which may be a defect's, lie within 0.5 eV, and the levels there are smeared by 0.05 eV. A mode's diffusivity sums its couplings to the others by the heat flux, and we gave that sum's delta function a Gaussian's standard deviation of 1.9 meV, which is four spacings of the lower half of the modes. The modes have Bose–Einstein statistics, and the structure is frozen at every temperature. Anharmonicity, the long free paths of sound waves, any electrons' heat and a film's interfaces are left out.", "known_error": "It failed its check, and can read far too low. For 17 films of silicon nitride, silicon and carbon at room temperature, it gave a median 0.7 of the measured value, and 0.4 to 1.0 for eight in ten. It told them apart no better than one constant does. Hydrogenated silicon came out at a third of the measured value, and a bulk diamond-like carbon at under a tenth. Three carbon films read 0.8 to 1.5 at room temperature, and 0.4 to 0.9 at 100 K.", "cautions": ["Some of these results are doubtful; see the notes after them."], "at_300_k_w_per_m_k": 0.943, "along_x_y_and_z_at_300_k_w_per_m_k": [1.29, 1.04, 0.503], "by_temperature_w_per_m_k": {"100 K": 0.404, "150 K": 0.612, "200 K": 0.761, "250 K": 0.867, "300 K": 0.943, "400 K": 1.04, "500 K": 1.1, "600 K": 1.13}, "notes_on_the_results": {"cautions": ["In this cell, halving or doubling the Gaussian changes the value at 100 K by 12%."]}}, "notes_on_the_results": {"remarks": ["3 of the 6 melts ended with crystallites or stacked layers, and are left out.", "The cells that count have small voids, as 2% of their volume lies over 2.5 Å from any atom."]}, "run_times": ["r²SCAN+rVV10 relaxation, perturbation theory and Allen–Feldman sums in our DFT code (100 atoms): 489 s on 16 vCPUs (AMD EPYC)."]}